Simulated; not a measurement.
{"formula": "Tl2PbCu(NO2)6", "space_group": "Fmmm", "property": "altermagnetism and spin splitting", "method": {"name": "r²SCAN+U (U = 3 eV on Cu)", "program": "dft", "known_error": "Its classing of a given order agreed with a second analysis for all 137 antiferromagnets in our tests, so it is as sure as the calculated order and structure."}, "notes": ["In the calculated order, spins are opposed in half of the Cu–Cu pairs at 7.45 Å and in half at 7.64 Å. The real crystal's pattern can be another.", "The values leave out spin–orbit coupling.", "The remaining notes are on the crystal's structure and ground state.", "In our tests on ten oxides and oxychlorides of divalent Cu, the gap in r²SCAN with a U missed measured ones by 0.4 eV on average, and was from 1.0 too narrow to 0.4 too wide.", "r²SCAN+U can choose the wrong magnetic order, or give one to a crystal that really has none.", "Where Cu is beyond divalent, the gap and the moments can be false: r²SCAN with a U gave both to LaCuO₃, whose films are paramagnetic metals (Wang et al., arXiv:2504.07369, 2025).", "With a U, an order of the d orbitals can distort a crystal far more than it really does."], "caution": "The crystal's structure or ground state is in some doubt; see the notes after the results.", "structure": {"cell": {"a": 10.523, "b": 10.56, "c": 11.066}, "sites": [["Tl", "8f", 0.25, 0.25, 0.25], ["Pb", "4a", 0, 0, 0], ["Cu", "4b", 0, 0, 0.5], ["N", "8g", 0.3056, 0, 0], ["N", "8h", 0, 0.3052, 0], ["N", "8i", 0, 0, 0.2897], ["O", "16m", 0, 0.1007, 0.2302], ["O", "16n", 0.2452, 0, 0.0963], ["O", "16o", 0.1013, 0.245, 0]], "relaxed_in": "r²SCAN+U (U = 3 eV on Cu)", "starting_structure": "a measured one from the Crystallography Open Database"}, "values": {"is_altermagnet": false, "largest_spin_moment_within_a_sphere_μB": 0.56}, "ground_state": {"method": "r²SCAN+U", "program": "dft", "energy_above_hull_meV_per_atom": 128, "magnetic_order": "antiferromagnetic"}, "notes_on_the_results": {"notes": ["It isn't an altermagnet, since a translation takes one spin's atoms to the other's, which makes the two spins' bands the same at every k-point. None of the orders that were searched is one.", "The remaining notes are on the crystal's structure and ground state.", "The crystal's relaxation began in space group Fm-3 with 22 atoms in the primitive cell, and didn't keep that symmetry.", "The ground state's band edges weren't searched for again with spin–orbit coupling, so its gap with that may be too wide."]}}